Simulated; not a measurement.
{"formula": "Ag2GeS3", "space_group": "Cmc2_1", "property": "the gap and the moments in a hybrid functional", "method": {"name": "a hybrid functional, starting from the crystal as relaxed in r²SCAN", "program": "dft", "settings": {"hybrid": "r2SCANh"}, "run_in": "r²SCANh", "as_run": ["The DFT code calculated the crystal as relaxed in r²SCAN, with no atom moved, in r²SCANh, which has 10% exact exchange at every range, with the rest of exchange and correlation from r²SCAN."], "in_general": "Bands and any moments are made self-consistent in the hybrid from the ground state's magnetic order, with atoms held and without spin–orbit coupling. The less a crystal screens, the more exact exchange it needs. In our tests against 125 nonmagnetic solids' measured gaps, HSE06 was mostly nearer where PBE0 gave under 5 eV, which averaged 0.5 too wide. PBE0 was nearer above. Beyond 6.5 eV both fell short. The DFT code gives the levels and the moments, and our own scripts find the band edges among them."}, "notes": ["The DFT code calculated the crystal as relaxed in r²SCAN, with no atom moved, in r²SCANh, which has 10% exact exchange at every range, with the rest of exchange and correlation from r²SCAN."], "values": {"band_gap_by_r²SCANh_in_eV": 1.56}, "structure": {"cell": {"a": 11.814, "b": 7.04, "c": 6.451}, "sites": [["Ag", "8b", 0.1549, 0.1475, 0], ["Ge", "4a", 0, 0.3407, 0.4713], ["S", "4a", 0, 0.3592, 0.8348], ["S", "8b", 0.1565, 0.1956, 0.3889]], "relaxed_in": "r²SCAN", "starting_structure": "a calculated one from the Materials Project"}, "notes_on_the_results": {"notes": ["Band gap (r²SCANh): 1.56 eV, indirect, from a point near k = (1, 0.22, 0) to Γ. The least direct gap is 1.74 eV, at Γ. r²SCAN's own gap is 0.94 eV, and its least direct gap is 1.13 eV. Here k is in the reciprocal axes of the conventional cell."]}, "run_times": {"this_calculation": ["r²SCANh single point (12 atoms, 64 k-points): 36 s on 16 vCPUs (Intel Xeon).", "r²SCANh single point with band energies (12 atoms, 64 k-points, bands at 1 k-point): 47 s on 16 vCPUs (Intel Xeon).", "Together these used 22 vCPU-minutes."]}}